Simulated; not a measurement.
{"conductor": "CuAl2 (θ phase)", "space_group": "I4/mcm (140)", "shape": "a free-standing (110) film with both faces ending in Al that, as cut, lies 1.35 Å above the next layer, of Al", "atoms_in_the_bare_cut's_repeat": "Al10Cu4", "cover_on_the_upper_face": "O", "nominal_thickness_nm_at_r²SCAN's_lattice": 0.99, "series": ["The (110) films of CuAl2 (θ phase) with both faces ending in Al that, as cut, lies 1.35 Å above the next layer, of Al, with O on the upper face", "Covers on the 0.99 nm (110) film of CuAl2 (θ phase) with both faces ending in Al that, as cut, lies 1.35 Å above the next layer, of Al"], "about": "The ballistic conductance counts the channels that are open along the current, with the atoms at rest. It's the most that this perfect periodic structure could pass, with ideal contacts, and isn't a resistivity: a real line conducts far less once it's longer than a mean free path, and roughness can scatter its surface's states most.", "method": "Plane-wave PAW DFT in VASP, in r²SCAN, PBEsol and RPBE, at 450 eV, with the datasets O, Al and Cu, about 13 Å of vacuum and no dipole correction. The structure is r²SCAN's, and in PBEsol and RPBE it's scaled evenly to that method's own bulk volume, without being relaxed again. The self-consistent run, which gives the work function, has a Gaussian smearing of 0.06 eV, and k-points that span 60 Å or more. In its fixed potential we took the bands and their slopes at 240 k-points in r²SCAN. Our own script then continued each level linearly across its cell of that mesh, found the chemical potential at 300 K, and averaged the number of open channels over the electrons' energies. The bulk's values are calculated likewise, along the same direction. The nominal thickness is that of a layer that holds the conductor's atoms at the bulk's mean volume for an atom. The adsorption energy is over the bare film and half of a molecule of O2, at 0 K and with no zero-point energy, so a negative one binds. 1 fΩ m² is 10⁻¹⁵ Ω m², and one quantum is 77.5 µS.", "structure_found_by": "It's a flat cut through the crystal. It keeps r²SCAN's bulk lattice along its plane, in the shortest repeat. PBEsol relaxed all its atoms, both as cut and from a shaken start with no symmetry. The shaken one ended no lower, to within 6 meV, so r²SCAN then relaxed the other. Longer repeats and other packings weren't searched, so it needn't be the lowest form, and a real film might reconstruct or break up. One O atom in each repeat was then set on the upper face at 6 places in turn, and the whole film was shaken and relaxed in PBEsol. Those ended up to 0.23 eV apart, and r²SCAN relaxed the lowest, in any symmetry that it nearly had and that cost it no energy. It did the same for the next that was over 0.02 eV higher, and this is the lower of the two. Other coverages, other orders and starts beneath the face weren't tried. The cover has one atom in each repeat of the bare film, or 4.9 per nm². It's perfectly ordered, so it changes the bands but scatters nothing. Its atoms lie 4.8 Å apart, in rows that are 4.2 Å apart and run at 0° to [001] and 61° to [1-1-1]. r²SCAN's relaxation has 0.1 eV of smearing, and k-points that span 40 Å or more. With those it also tried a start with parallel moments and one with mixed signs. No moment of 0.1 μB stayed that lowers the cell by 3 meV, so the final runs start with no spin.", "tests": "Our sums gave free electrons' exact conductance within 1% in one, two and three dimensions, but they can miscount at a node or a small gap, usually upwards, unless the mesh there is very fine. Several metals' bulk conductances are within about 1% of those that a second code, our DFT code, gave by another method, and CoSi's and CuAl2's within 3%. A finer mesh moved most tested bulks' by at most about 1%. In seven films, of Cu, Ru, Mo, NiAl, MoP, CoSi and NbAs, a cutoff of 600 eV, 5 Å more vacuum, denser k-points or a finer mesh for the bands moved r²SCAN's conductance by at most 1.1%, its excess energy by 0.4% and its work function by 0.03 eV (0.7%). ", "lab_check": "The conductance hasn't been checked against measurements. The work functions missed our check, on 24 clean faces of ten elements, in films of 1.5 nm or more, against Derry, Kern and Worth's recommended values (as arXiv:1902.07811 quotes them). On average r²SCAN's were 0.28 eV (5.9%) off, PBEsol's 0.20 eV (4.2%) and RPBE's 0.41 eV (8.7%), mostly too low, where our mark was 5%. Their changes between faces were 38 to 43% off, against a mark of 35%, though about 89% had the right sign.", "results": {"r²SCAN": {"ballistic_conductance_along": {"[001]": {"in_quanta_of_2e2_over_h_per_nm_of_width": 7.25, "per_area_of_the_cross_section_per_fOhm_m2": 0.568, "the_bulk's_per_fOhm_m2": 1.11, "over_the_bulk's": 0.509, "over_the_bare_film's": 0.622, "quanta_with_the_chemical_potential_shifted_by_eV": {"-0.2": 7.11, "-0.1": 7.58, "+0.1": 7.22, "+0.2": 6.48}, "conductivity_over_the_bulk's_if_all_states_had_one_lifetime": 0.314}, "[1-1-1]": {"in_quanta_of_2e2_over_h_per_nm_of_width": 7.56, "per_area_of_the_cross_section_per_fOhm_m2": 0.592, "the_bulk's_per_fOhm_m2": 0.955, "over_the_bulk's": 0.62, "over_the_bare_film's": 0.632, "quanta_with_the_chemical_potential_shifted_by_eV": {"-0.2": 7.0, "-0.1": 7.5, "+0.1": 7.21, "+0.2": 6.92}, "conductivity_over_the_bulk's_if_all_states_had_one_lifetime": 0.41}}, "density_of_states_at_the_chemical_potential_per_eV_and_atom_of_the_conductor": 0.365, "the_bulk's_density_of_states": 0.309, "mean_of_the_two_faces'_work_functions_eV": 4.97, "adsorption_energy_eV_per_atom": -4.23}, "PBEsol": {"lengths_scaled_by": 1.0025, "ballistic_conductance_along": {"[001]": {"in_quanta_of_2e2_over_h_per_nm_of_width": 7.2, "per_area_of_the_cross_section_per_fOhm_m2": 0.563, "the_bulk's_per_fOhm_m2": 1.14, "over_the_bulk's": 0.492, "over_the_bare_film's": 0.607, "quanta_with_the_chemical_potential_shifted_by_eV": {"-0.2": 7.29, "-0.1": 7.47, "+0.1": 7.16, "+0.2": 6.17}, "conductivity_over_the_bulk's_if_all_states_had_one_lifetime": 0.295}, "[1-1-1]": {"in_quanta_of_2e2_over_h_per_nm_of_width": 7.85, "per_area_of_the_cross_section_per_fOhm_m2": 0.613, "the_bulk's_per_fOhm_m2": 0.983, "over_the_bulk's": 0.624, "over_the_bare_film's": 0.633, "quanta_with_the_chemical_potential_shifted_by_eV": {"-0.2": 7.24, "-0.1": 7.5, "+0.1": 7.41, "+0.2": 6.81}, "conductivity_over_the_bulk's_if_all_states_had_one_lifetime": 0.404}}, "density_of_states_at_the_chemical_potential_per_eV_and_atom_of_the_conductor": 0.387, "the_bulk's_density_of_states": 0.327, "mean_of_the_two_faces'_work_functions_eV": 4.91, "adsorption_energy_eV_per_atom": -4.01}, "RPBE": {"lengths_scaled_by": 1.0202, "ballistic_conductance_along": {"[001]": {"in_quanta_of_2e2_over_h_per_nm_of_width": 7.23, "per_area_of_the_cross_section_per_fOhm_m2": 0.555, "the_bulk's_per_fOhm_m2": 1.13, "over_the_bulk's": 0.492, "over_the_bare_film's": 0.616, "quanta_with_the_chemical_potential_shifted_by_eV": {"-0.2": 7.21, "-0.1": 7.28, "+0.1": 7.04, "+0.2": 6.12}, "conductivity_over_the_bulk's_if_all_states_had_one_lifetime": 0.29}, "[1-1-1]": {"in_quanta_of_2e2_over_h_per_nm_of_width": 7.95, "per_area_of_the_cross_section_per_fOhm_m2": 0.611, "the_bulk's_per_fOhm_m2": 0.971, "over_the_bulk's": 0.629, "over_the_bare_film's": 0.632, "quanta_with_the_chemical_potential_shifted_by_eV": {"-0.2": 7.31, "-0.1": 7.43, "+0.1": 7.31, "+0.2": 6.77}, "conductivity_over_the_bulk's_if_all_states_had_one_lifetime": 0.401}}, "density_of_states_at_the_chemical_potential_per_eV_and_atom_of_the_conductor": 0.39, "the_bulk's_density_of_states": 0.335, "mean_of_the_two_faces'_work_functions_eV": 4.8, "adsorption_energy_eV_per_atom": -3.8}}, "agreement_on_the_conductance_per_area": {"[001]": {"range_across_methods_as_percent_of_their_mean": 2, "it_is": "below the bulk's in every method"}, "[1-1-1]": {"range_across_methods_as_percent_of_their_mean": 4, "it_is": "below the bulk's in every method"}}, "inside_the_film": {"about": "In r²SCAN. The shares of the conductance along [001] weigh each state by its projections on the atoms' spheres, which favour d orbitals.", "layers": 9, "spacings_of_the_top_layers_in_the_bulk_and_here_A": [[1.349, 1.529], [0.77, 0.571], [0.77, 0.87]], "the_cover": {"atoms_per_nm2": 4.9, "height_over_the_conductor's_highest_atom_A": 1.03, "bonds_within_1.25_times_its_shortest_A": {"Al": [1.72, 1.72]}, "percent_of_the_conductance": 3.5}, "percent_of_the_conductance_by_layer_from_the_top": [["Al2", 6.2], ["Al", 3.3], ["Cu2", 24.1], ["Al", 5.3], ["Al2", 9.5], ["Al", 4.5], ["Cu2", 27.4], ["Al", 4.9], ["Al2", 11.2]]}, "structure_in_r²SCAN": {"repeat_A": [[4.7938, 0.0, 0.0], [2.3969, 4.2391, 0.0]], "currents'_directions": {"[001]": [1.0, 0.0, 0.0], "[1-1-1]": [0.492, -0.87, 0.0]}, "atoms_A": [["Al", 4.825, 3.502, 7.522], ["Al", -0.054, 0.763, 7.522], ["Al", 2.385, 2.133, 8.784], ["Cu", 3.584, 4.252, 9.621], ["Cu", 5.981, 4.252, 9.705], ["Al", 4.782, 2.133, 10.349], ["Al", 2.379, 3.484, 11.768], ["Al", 2.392, 0.781, 11.768], ["Al", 4.782, 2.133, 13.049], ["Cu", 5.981, 4.252, 14.019], ["Cu", 3.584, 4.252, 13.819], ["Al", 2.385, 2.133, 14.49], ["Al", 4.664, 3.397, 16.019], ["Al", 0.106, 0.868, 16.019], ["O", 1.187, 0.013, 17.05]]}, "run_times": ["r²SCAN relaxation of a bulk crystal, in VASP, 4 runs (1 to 6 atoms): 12 to 274 s each on 16 vCPUs (AMD EPYC).", "r²SCAN bands of a bulk crystal, in VASP (6 atoms): 454 s on 32 vCPUs (AMD EPYC).", "PBEsol relaxation of a bulk crystal, in VASP, 4 runs (1 to 6 atoms): 6 to 126 s each on 16 vCPUs (AMD EPYC).", "PBEsol bands of a bulk crystal, in VASP (6 atoms): 163 s on 32 vCPUs (AMD EPYC).", "RPBE relaxation of a bulk crystal, in VASP, 4 runs (1 to 6 atoms): 6 to 134 s each on 16 vCPUs (AMD EPYC).", "RPBE bands of a bulk crystal, in VASP (6 atoms): 176 s on 32 vCPUs (Intel Xeon).", "PBEsol relaxation of a film, in VASP, 10 runs (14 to 15 atoms): 198 to 1,562 s each on 16 vCPUs (AMD EPYC, Intel Xeon).", "r²SCAN relaxation of a film, in VASP, 3 runs (14 to 15 atoms): 891 to 5,160 s each on 16 vCPUs (AMD EPYC, Intel Xeon).", "r²SCAN single point of a film, in VASP, 7 runs (14 to 15 atoms): 429 to 2,012 s each on 16 vCPUs (AMD EPYC, Intel Xeon).", "r²SCAN bands of a film, in VASP, 2 runs (14 to 15 atoms): 2,291 to 4,108 s each on 16 vCPUs (AMD EPYC).", "r²SCAN single point of a bulk crystal, in VASP, 2 runs (1 to 6 atoms): 20 to 382 s each on 16 vCPUs (AMD EPYC).", "PBEsol bands of a film, in VASP, 2 runs (14 to 15 atoms): 735 to 1,256 s each on 16 vCPUs (AMD EPYC, Intel Xeon).", "PBEsol single point of a bulk crystal, in VASP, 2 runs (1 to 6 atoms): 5 to 424 s each on 16 vCPUs (AMD EPYC).", "RPBE bands of a film, in VASP, 2 runs (14 to 15 atoms): 791 to 1,404 s each on 16 vCPUs (AMD EPYC, Intel Xeon).", "RPBE single point of a bulk crystal, in VASP, 2 runs (1 to 6 atoms): 37 to 441 s each on 16 vCPUs (AMD EPYC).", "PBEsol relaxation of a film, in VASP, which ended unfinished, 2 runs (15 atoms): 2,759 to 2,931 s each on 16 vCPUs (AMD EPYC).", "r²SCAN relaxation of a molecule, in VASP, 2 runs (2 atoms): 24 to 63 s each on 16 vCPUs (AMD EPYC).", "r²SCAN single point of a molecule, in VASP (2 atoms): 34 s on 16 vCPUs (AMD EPYC).", "PBEsol single point of a film, in VASP (14 atoms): 319 s on 16 vCPUs (Intel Xeon).", "PBEsol relaxation of a molecule, in VASP, 2 runs (2 atoms): 14 to 30 s each on 16 vCPUs (AMD EPYC).", "PBEsol single point of a molecule, in VASP (2 atoms): 14 s on 16 vCPUs (AMD EPYC).", "RPBE single point of a film, in VASP (14 atoms): 185 s on 16 vCPUs (Intel Xeon).", "RPBE relaxation of a molecule, in VASP, 2 runs (2 atoms): 17 to 28 s each on 16 vCPUs (AMD EPYC).", "RPBE single point of a molecule, in VASP (2 atoms): 13 s on 16 vCPUs (AMD EPYC)."]}